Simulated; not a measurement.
{"material": "amorphous SiO₂/largely crystalline HfO₂ with an oxide layer of 75% B and 25% Tm", "family": "dipole layers between amorphous silica and largely crystalline hafnia", "design": {"dopant": "Tm", "codopant": "B", "share": 75}, "added_cations_1e14_per_cm2": {"B": 5.44, "Tm": 1.81}, "method": "Learned potentials made this structure. NEP89 quenched the two films, and PET-MAD relaxed them, and then, with every mass set to 25 u, melted the middle of the stack at 5000 K, held it at 3200 K for 4.5 ps, cooled it to 1400 K in 9 ps and then to 100 K, and relaxed it. r²SCAN in our DFT code at 500 eV (PAW, Γ point, dipole correction) then relaxed it for up to 12 steps, towards 0.12 eV/Å. Atoms tagged 0 stayed where the potentials put them, and those tagged 2 moved as one body. The undoped stacks' and crystalline oxides' values were calculated beforehand in our DFT code, with the same PAW files. A threshold shift is the vacuum step of a blank, which is the same stack with a layer of HfO₂, less this stack's. The learned potential is poor for open 4f shells, so it melted Lu in place of Tm, and only the DFT relaxation tells the two apart. There Tm is trivalent, with its 4f electrons held in the core, so their levels are left out of the gap.", "check_against_measurements": "This method missed its check: for six elements, differences between mean shifts were 0.32 V off, where 0.25 was allowed and predicting no change gives 0.44. That supports a large change's direction, and not its size. The other quantities are unchecked. No measured shift was compared for B. No measured shift was compared for Tm.", "limits": "There is no silicon channel, gate metal or fixed charge, and the layer was put at the interface by hand. The potentials have no explicit long-range electrostatics. PET-MAD's energies favour large dipoles more than r²SCAN's do, so it probably exaggerates differences between layers. The slab's free faces can set its gap. The melt's height is fixed by an assumed volume for each oxide, which the added thickness mostly repeats.", "note": "This is one small glass. Its step scatters from glass to glass by 0.6 to 1.2 V, depending on the layer, so only the mean of many is a prediction. A state's shares are as our DFT code divides it among the atoms, and another division would give other shares.", "caution": "Some of these results are doubtful; see the notes after them.", "zero_of_the_shifts": "The blank only adds HfO₂ to HfO₂, which should shift nothing, yet its vacuum step lies 0.26 ± 0.05 V from that of the stack with no layer, for an unknown cause. So the zero of these shifts is unsure by about that much, and those from the blank were mostly more negative than the measured ones. This layer's mean shift is negative from the blank and positive from the stack with no layer, so the calculation doesn't show which way it moves a threshold.", "threshold_shift_of_all_cells_V": {"mean": -0.228, "standard_error": 0.086, "cells": 127, "mean_from_the_stack_with_no_layer": 0.036}, "r2SCAN": {"vacuum_step_hafnia_less_silica_eV": -2.233, "slab_gap_eV": 3.66, "highest_filled_state_shares": {"Si": 0.01, "O": 0.94, "Hf": 0.01, "B": 0.03, "Tm": 0.02}, "lowest_empty_state_shares": {"Si": 0.0, "O": 0.4, "Hf": 0.6, "B": 0.0, "Tm": 0.0}, "threshold_shift_V": 0.837, "largest_force_left_eV_per_angstrom": 0.049, "dopants": {"B": {"effective_coordination_number": 2.98, "oxygen_bond_angstrom": 1.375, "share_of_its_oxygens_on_Si": 0.13, "share_of_its_oxygens_on_Hf": 0.53}, "Tm": {"effective_coordination_number": 4.84, "oxygen_bond_angstrom": 2.167, "share_of_its_oxygens_on_Si": 0.0, "share_of_its_oxygens_on_Hf": 0.82}}, "Si_O_Si_bridges": 47, "oxygens_on_one_Si": 2, "O_O_bonds": 0}, "structure_from_the_learned_potentials": {"cell_angstrom": [10.5, 10.5, 29.0], "elements": "Si O O Si O O O O O O O O O O Si O O O O Si O Si O Si O O O Si O O Si O Si Si O O O O O Si O O Si Si Si Si Si O O O O O O Si Si O O O Si Si Si Si O O O O O O Si Si O O O O Hf O O Hf Hf O O Hf O O O O O Hf Hf O O Hf Hf O O Hf O O O O O Hf O O O Hf Hf Hf O O Hf O O O Hf O O O O O O O O Hf O Hf Hf Hf Hf O O O O O O O O Hf Hf Hf Hf O O O O O O O O B Tm Tm B O O B B O B O O O O B", "tags": "10011111001101001000000010101101100110010001010000011001001111001111100122122122222111111222112121112121222112121222112211221121211122121222111111111111111111111111", "positions_angstrom": [[5.357, 5.303, 10.037], [6.033, 1.217, 6.407], [3.886, 8.082, 8.723], [2.937, 4.213, 11.859], [1.249, 1.118, 12.081], [0.51, 6.547, 11.944], [10.317, 0.236, 9.968], [6.688, 4.49, 10.53], [4.447, 2.524, 8.134], [1.002, 2.716, 5.37], [3.348, 2.757, 12.403], [7.79, 2.274, 11.435], [8.086, 0.843, 8.093], [1.501, 7.845, 9.855], [3.244, 1.565, 8.664], [6.092, 9.52, 7.939], [1.384, 4.125, 11.407], [9.304, 9.105, 8.142], [6.905, 5.936, 6.136], [1.547, 9.244, 5.974], [5.449, 5.414, 8.386], [9.769, 4.477, 8.603], [0.288, 3.91, 7.503], [2.596, 6.413, 6.097], [6.479, 0.363, 12.456], [10.462, 9.365, 5.695], [7.892, 10.236, 10.356], [6.982, 0.121, 7.11], [2.853, 5.119, 13.206], [3.96, 4.646, 10.65], [2.14, 1.703, 5.985], [9.179, 4.552, 11.681], [4.624, 7.256, 12.179], [4.805, 9.402, 8.91], [7.857, 9.764, 6.041], [8.871, 3.386, 9.381], [3.016, 7.489, 11.95], [8.753, 5.523, 7.913], [1.642, 5.239, 5.499], [2.779, 1.437, 11.718], [5.622, 3.816, 6.235], [9.032, 7.354, 6.078], [8.516, 5.862, 6.349], [7.862, 0.682, 11.689], [4.952, 2.414, 6.583], [0.146, 0.052, 11.59], [9.152, 8.893, 6.507], [4.192, 6.049, 6.078], [2.104, 0.169, 5.433], [2.278, 7.878, 5.392], [9.487, 4.816, 5.488], [2.786, 1.816, 10.146], [0.789, 9.114, 11.961], [5.515, 5.344, 6.75], [2.284, 7.912, 8.474], [5.302, 9.632, 10.399], [2.138, 6.531, 7.652], [2.01, 1.713, 7.621], [8.947, 10.369, 9.122], [1.489, 7.749, 11.465], [0.138, 5.145, 11.236], [8.088, 3.705, 10.783], [3.814, 0.082, 8.501], [1.738, 9.137, 7.578], [0.083, 5.382, 9.646], [9.274, 0.337, 12.424], [5.328, 6.756, 10.785], [3.76, 0.246, 12.129], [5.19, 10.035, 11.948], [0.465, 4.179, 5.913], [3.65, 2.209, 5.636], [9.075, 6.776, 15.749], [7.34, 10.099, 23.563], [2.092, 3.088, 23.58], [7.544, 8.24, 19.507], [2.093, 10.092, 23.568], [4.536, 6.585, 23.63], [2.268, 1.385, 16.184], [5.965, 3.088, 22.089], [9.78, 3.092, 23.626], [7.34, 3.095, 23.557], [0.72, 10.093, 22.097], [9.782, 6.595, 23.62], [3.192, 3.339, 16.907], [8.621, 6.558, 19.094], [8.722, 9.822, 19.187], [3.5, 3.118, 19.565], [4.995, 2.83, 18.151], [7.435, 4.778, 19.42], [2.092, 6.595, 23.579], [4.536, 3.083, 23.624], [0.722, 3.094, 22.106], [2.174, 4.756, 19.488], [5.698, 2.659, 16.021], [10.105, 4.843, 21.811], [4.902, 9.952, 18.5], [2.129, 8.34, 21.617], [8.701, 4.332, 17.584], [3.474, 10.121, 19.916], [4.411, 3.886, 14.512], [7.377, 8.342, 21.612], [10.407, 10.258, 17.691], [10.103, 8.344, 21.805], [6.248, 10.023, 20.042], [2.132, 4.845, 21.624], [8.635, 8.343, 23.194], [3.384, 1.335, 23.202], [7.703, 1.179, 19.496], [0.943, 10.234, 19.845], [7.378, 4.85, 21.608], [2.397, 1.327, 19.546], [4.535, 10.085, 23.627], [9.632, 0.073, 15.907], [9.782, 10.093, 23.62], [8.632, 1.343, 23.191], [7.375, 1.344, 21.605], [0.979, 3.111, 20.041], [6.328, 8.514, 17.957], [10.104, 1.346, 21.807], [4.849, 1.336, 21.805], [6.231, 1.18, 18.15], [3.696, 8.248, 18.258], [4.854, 4.839, 21.814], [3.384, 8.335, 23.202], [6.161, 3.097, 19.911], [2.042, 8.494, 19.394], [8.632, 4.843, 23.194], [7.554, 3.564, 16.062], [5.966, 10.089, 22.094], [8.696, 3.142, 19.895], [6.155, 4.572, 17.785], [1.438, 6.604, 19.954], [2.128, 1.348, 21.617], [4.852, 8.337, 21.812], [6.17, 6.488, 19.901], [7.342, 6.594, 23.573], [5.178, 8.661, 12.746], [0.723, 6.594, 22.102], [5.971, 6.589, 22.099], [3.387, 4.836, 23.207], [10.11, 3.095, 18.479], [1.758, 10.113, 16.783], [2.768, 5.265, 15.558], [9.065, 1.46, 18.032], [3.34, 5.441, 17.9], [1.079, 1.683, 17.978], [5.338, 6.669, 15.697], [3.844, 1.58, 14.966], [7.788, 4.99, 14.848], [9.791, 1.35, 15.427], [10.043, 6.436, 17.504], [5.148, 6.696, 17.692], [4.612, 2.679, 15.132], [8.723, 2.216, 15.317], [0.79, 4.733, 18.015], [8.074, 6.362, 14.961], [3.37, 4.764, 14.408], [5.109, 6.307, 13.385], [5.869, 6.733, 14.473], [0.575, 1.843, 15.249], [7.179, 7.16, 14.298], [3.748, 1.091, 17.878], [0.436, 8.283, 18.09], [3.054, 4.682, 16.756]]}, "structure_after_r2SCAN": {"cell_angstrom": [10.5, 10.5, 29.0], "elements": "Si O O Si O O O O O O O O O O Si O O O O Si O Si O Si O O O Si O O Si O Si Si O O O O O Si O O Si Si Si Si Si O O O O O O Si Si O O O Si Si Si Si O O O O O O Si Si O O O O Hf O O Hf Hf O O Hf O O O O O Hf Hf O O Hf Hf O O Hf O O O O O Hf O O O Hf Hf Hf O O Hf O O O Hf O O O O O O O O Hf O Hf Hf Hf Hf O O O O O O O O Hf Hf Hf Hf O O O O O O O O B Tm Tm B O O B B O B O O O O B", "tags": "10011111001101001000000010101101100110010001010000011001001111001111100122122122222111111222112121112121222112121222112211221121211122121222111111111111111111111111", "positions_angstrom": [[5.396, 5.279, 10.046], [6.033, 1.217, 6.407], [3.886, 8.082, 8.723], [3.011, 4.15, 11.916], [1.212, 1.104, 12.079], [0.525, 6.531, 11.964], [10.298, 0.206, 9.986], [6.739, 4.473, 10.521], [4.447, 2.524, 8.134], [1.002, 2.716, 5.37], [3.362, 2.662, 12.417], [7.823, 2.246, 11.446], [8.086, 0.843, 8.093], [1.538, 7.829, 9.879], [3.244, 1.565, 8.664], [6.092, 9.52, 7.939], [1.463, 4.153, 11.452], [9.304, 9.105, 8.142], [6.905, 5.936, 6.136], [1.547, 9.244, 5.974], [5.449, 5.414, 8.386], [9.769, 4.477, 8.603], [0.288, 3.91, 7.503], [2.596, 6.413, 6.097], [6.444, 0.361, 12.436], [10.462, 9.365, 5.695], [7.865, 10.22, 10.34], [6.982, 0.121, 7.11], [3.002, 4.957, 13.334], [4.04, 4.58, 10.711], [2.14, 1.703, 5.985], [9.232, 4.497, 11.699], [4.668, 7.208, 12.225], [4.805, 9.402, 8.91], [7.857, 9.764, 6.041], [8.894, 3.366, 9.379], [3.045, 7.402, 11.999], [8.753, 5.523, 7.913], [1.642, 5.239, 5.499], [2.75, 1.377, 11.708], [5.622, 3.816, 6.235], [9.032, 7.354, 6.078], [8.516, 5.862, 6.349], [7.846, 0.649, 11.682], [4.952, 2.414, 6.583], [0.131, 0.006, 11.6], [9.152, 8.893, 6.507], [4.192, 6.049, 6.078], [2.104, 0.169, 5.433], [2.278, 7.878, 5.392], [9.487, 4.816, 5.488], [2.768, 1.788, 10.147], [0.831, 9.092, 11.978], [5.515, 5.344, 6.75], [2.284, 7.912, 8.474], [5.299, 9.6, 10.405], [2.138, 6.531, 7.652], [2.01, 1.713, 7.621], [8.936, 10.36, 9.122], [1.528, 7.717, 11.489], [0.182, 5.121, 11.254], [8.129, 3.676, 10.789], [3.814, 0.082, 8.501], [1.738, 9.137, 7.578], [0.097, 5.35, 9.665], [9.243, 0.248, 12.429], [5.355, 6.72, 10.817], [3.708, 0.157, 12.114], [5.168, 9.995, 11.951], [0.465, 4.179, 5.913], [3.65, 2.209, 5.636], [9.17, 6.528, 15.915], [7.57, 9.753, 23.697], [2.322, 2.742, 23.715], [7.75, 7.902, 19.637], [2.322, 9.747, 23.703], [4.766, 6.239, 23.764], [2.508, 1.02, 16.325], [6.194, 2.742, 22.223], [10.01, 2.746, 23.761], [7.57, 2.75, 23.691], [0.949, 9.748, 22.231], [10.011, 6.249, 23.755], [3.374, 2.974, 17.02], [8.833, 6.221, 19.237], [8.92, 9.478, 19.345], [3.716, 2.774, 19.684], [5.206, 2.494, 18.265], [7.657, 4.449, 19.557], [2.322, 6.249, 23.713], [4.766, 2.737, 23.759], [0.952, 2.748, 22.24], [2.39, 4.408, 19.615], [5.886, 2.414, 16.098], [10.335, 4.497, 21.945], [5.104, 9.6, 18.636], [2.358, 7.995, 21.751], [8.917, 4.016, 17.717], [3.681, 9.777, 20.041], [4.531, 3.596, 14.578], [7.606, 7.996, 21.746], [10.612, 9.918, 17.857], [10.333, 7.998, 21.939], [6.45, 9.686, 20.17], [2.361, 4.5, 21.758], [8.864, 7.997, 23.328], [3.614, 0.99, 23.336], [7.892, 0.855, 19.63], [1.153, 9.902, 19.987], [7.608, 4.505, 21.742], [2.603, 0.986, 19.67], [4.765, 9.74, 23.761], [9.879, -0.227, 16.067], [10.011, 9.747, 23.754], [8.861, 0.997, 23.325], [7.605, 0.998, 21.739], [1.194, 2.768, 20.171], [6.533, 8.165, 18.086], [10.334, 1.0, 21.941], [5.078, 0.99, 21.94], [6.446, 0.85, 18.26], [3.917, 7.868, 18.428], [5.084, 4.493, 21.948], [3.614, 7.989, 23.337], [6.386, 2.739, 20.032], [2.24, 8.153, 19.503], [8.862, 4.497, 23.328], [7.762, 3.276, 16.177], [6.196, 9.743, 22.229], [8.92, 2.829, 20.04], [6.381, 4.236, 17.916], [1.67, 6.26, 20.084], [2.358, 1.002, 21.751], [5.082, 7.991, 21.946], [6.382, 6.145, 20.035], [7.571, 6.248, 23.707], [5.201, 8.63, 12.771], [0.952, 6.248, 22.236], [6.2, 6.243, 22.234], [3.617, 4.49, 23.341], [10.315, 2.761, 18.611], [2.007, 9.755, 17.037], [2.878, 4.902, 15.691], [9.285, 1.106, 18.216], [3.56, 5.067, 18.01], [1.294, 1.363, 18.1], [5.5, 6.32, 15.768], [4.048, 1.279, 15.069], [7.977, 4.704, 14.975], [10.058, 1.046, 15.583], [10.242, 6.086, 17.608], [5.361, 6.342, 17.787], [4.788, 2.405, 15.213], [9.014, 1.954, 15.524], [1.009, 4.386, 18.149], [8.208, 6.09, 15.085], [3.49, 4.48, 14.507], [5.19, 6.263, 13.421], [5.993, 6.498, 14.525], [0.85, 1.489, 15.355], [7.323, 6.858, 14.369], [3.974, 0.757, 18.018], [0.605, 7.936, 18.25], [3.217, 4.316, 16.871]]}, "notes_on_the_results": {"known_limit": "Where our DFT code holds a lanthanide's 4f shell in the core, it uses pslibrary's PAW files with an added f projector. That projector was set by agreement with VASP, so a repeat in VASP isn't wholly independent. "}, "run_times": ["melt and quench of 2 cells with the learned potential PET-MAD, 64 runs (164 atoms): 2,099 to 4,952 s each on 4 vCPUs (AMD EPYC, Intel Xeon).", "r²SCAN relaxation in our DFT code, 128 runs (164 atoms): 104 to 811 s each on 16 vCPUs (AMD EPYC, Intel Xeon).", "HSE06 single point in our DFT code, 4 runs (164 atoms): 453 to 1,046 s each on 16 vCPUs (AMD EPYC, Intel Xeon)."]}